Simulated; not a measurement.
{"formula": "Y(ClO4)3", "space_group": "P6_3/m", "property": "lattice thermal conductivity", "of": {"temperature_K": 600}, "method": {"name": "the phonons' Boltzmann equation with three-phonon, four-phonon and isotope scattering, and wave-like tunnelling between branches, on forces from r²SCAN", "program": "The DFT code, phono3py 4.13 and FourPhonon 1.3, with our own scripts for the force constants", "known_error": "In our tests near 300 K, some in PBEsol, crystals that were too anharmonic for this method or had imaginary modes came out at 0.3 to 4 times the measured value."}, "notes": ["The crystal is taken as perfectly ordered, and any mixing of its elements on one kind of site, as in a solid solution, would usually lower the conductivity, and greatly if their masses differ widely.", "An element's sites are numbered in the order in which the structure lists them.", "Wavevectors q are in the reciprocal axes of the conventional cell.", "The remaining notes are on the crystal's structure and ground state.", "The gap in r²SCAN is typically 20 to 30% too narrow, by our tests."], "caution": "Some of these results are doubtful; see the notes after them.", "structure": {"cell": {"a": 9.485, "c": 5.561}, "sites": [["Y", "2c", "1/3", "2/3", 0.25], ["Cl", "6h", 0.3936, 0.0941, 0.25], ["O", "6h", 0.0811, 0.3839, 0.25], ["O", "6h", 0.2894, 0.16, 0.25], ["O", "12i", 0.1467, 0.6468, 0.5395]], "relaxed_in": "r²SCAN", "starting_structure": "a calculated one from the Materials Cloud three-dimensional crystals database, as copied in the data set Massive Atomic Diversity"}, "values": {"conductivity_W_per_m_K": null}, "ground_state": {"method": "r²SCAN", "program": "dft", "energy_above_hull_meV_per_atom": 104, "magnetic_order": "none"}, "notes_on_the_results": {"notes": ["The conductivity isn't settled, since at 600 K the calculated widths of its phonons are on average 35.4% of their frequencies, counting none as over 100%, and we trust this perturbation theory only up to 8%. Without four-phonon scattering, whose calculated rates are unsure once they are so high, the mean width would be 10.7%. The fitted force constants give no imaginary phonon.", "The solution itself came to 1.25 W/(m K), as a mean over directions. That and the figures below may be far off, and count as no values. In our tests, crystals that were too anharmonic mostly came out at 0.4 to 0.9 times their measured conductivities, but CuI at 4 times. The force constants were fitted to the forces in 46 randomly displaced supercells, with Born charges found by perturbation theory with r²SCAN.", "By direction, the solution came to 1.18 W/(m K) in the plane of a and b, and 1.41 along c.", "The heat capacity is 2.59 MJ/(m³ K). In displacements as large as classical thermal motion's, the cubic forces are 19% of the harmonic ones. The strongest bonds set that figure, which says little of a loosely held atom. Over all the modes, most of which carry little heat, the phonons' widths are on average 35.4% of their frequencies, and would be 10.7% without four-phonon scattering. Four-phonon collisions make 61% of the scattering of those that carry the heat.", "Half of the heat is carried by phonons below 86 cm⁻¹, and nine tenths below 621, in a spectrum that reaches 1289 and whose widest gap runs from 629 to 982. Half is carried by free paths of over 0.23 nm, in modes that hold 4.7% of the heat capacity. Half is carried by phonons that are faster than 1.4 km/s, and half by those that live longer than 0.19 ps. These medians follow whichever modes still carry the heat, so more scattering can raise them.", "By frequency, in steps of 200 cm⁻¹ from zero, the shares of the heat are 66, 8, 14, 3, 0 and 7%, with 1% above 1200. By branch, counted from the lowest at each wavevector, the first 6 carry 11, 11, 9, 0, 7 and 3%, and the other 90 together 59%.", "These are the 8 modes with the largest shares of the heat on this mesh of 175 wavevectors, each with its number of equivalent wavevectors, its frequency, speed and lifetime, and their joint share: branch 3 at q = (1/5, 0, 0), ×6, 29 cm⁻¹, 3.4 km/s, 0.52 ps, 7.1%; branch 1 at q = (1/5, 0, 0), ×6, 15 cm⁻¹, 1.6 km/s, 1.9 ps, 5.5%; branch 2 at q = (1/5, 1/5, 0), ×6, 29 cm⁻¹, 2.0 km/s, 1.1 ps, 4.4%; branch 5 at q = (0, 0, 1/7), ×2, 47 cm⁻¹, 5.1 km/s, 0.34 ps, 4.1%; branch 1 at q = (1/5, 0, 1/7), ×12, 22 cm⁻¹, 1.9 km/s, 0.32 ps, 2.6%; branch 2 at q = (1/5, 0, 1/7), ×12, 25 cm⁻¹, 2.2 km/s, 0.24 ps, 2.6%; branch 7 at q = (1/5, 0, 1/7), ×12, 63 cm⁻¹, 2.4 km/s, 0.14 ps, 1.9%; branch 2 at q = (2/5, 1/5, 0), ×6, 35 cm⁻¹, 2.6 km/s, 0.32 ps, 1.6%. The modes nearest Γ also stand for the longer waves that the mesh misses, so their shares, and those of the lowest frequencies, depend on the mesh. The four-phonon rates are sampled at random, so the lifetime and share of a mode that is scattered mostly that way can be far off.", "It would be 12% higher without four-phonon scattering, the same with one isotope of each element, and the same by relaxation times. Tunnelling between modes gives 96% of it, or 1.2 W/(m K), which is left out of the shares of the heat above. In grains of 100 nm, whose walls scatter every phonon, it is 1.25 W/(m K), or 100% as much. That includes 1.2 W/(m K) of tunnelling, which was calculated again with the walls' scattering added to the modes' widths. Of the heat in those grains, tunnelling aside, half is carried below 86 cm⁻¹ and nine tenths below 622, and the lowest three branches carry 31%. With tunnelling, the conductivity within such a grain is 1.18 W/(m K) along a, 1.18 along b and 1.41 along c. Tunnelling isn't calculated again for the mean values without four-phonon scattering and with one isotope of each element, but is held at 1.2 W/(m K).", "By the fitted force constants, the lowest optical mode at Γ is 48 cm⁻¹, with 89% of its kinetic energy on O (79% on O3) and 11% on Cl; and the lowest mode of the waves that double the cell, at M, is 24 cm⁻¹, moving the atoms mostly perpendicular to c, with 51% of its kinetic energy on O (23% on O3 and 17% on O2), 26% on Cl and 23% on Y. Under 40 cm⁻¹ the fit can be off by tens of cm⁻¹, and can hide a weak instability. A mode can be low because its atoms are heavy, so these shares needn't show which atom is held most loosely.", "At 600 K its phonons are strongly damped. Heat then also shifts their frequencies, which is left out, and can change the value by a third or more. The widths and the four-phonon share may be too high, and the conductivity too low, since the crystal has stiff bonds, with phonons up to 1289 cm⁻¹, and where such bonds swing, as in a molecular ion, this method can overstate four-phonon scattering.", "A separate calculation of its harmonic spectrum, by frozen waves, found no imaginary mode at its own wavevectors."]}, "run_times": {"this_property": ["Drawing of randomly displaced supercells: 2 s on 4 vCPUs (AMD EPYC).", "r²SCAN single point, 50 runs: from 7 s (96 atoms, 4 k-points) to 63 s (160 atoms, 4 k-points) on 16 vCPUs, summing to 18 min.", "r²SCAN DFPT permittivity and Born charges with their ground state (32 atoms, 36 k-points, further k-points of its own for the field's response): 14 s on 16 vCPUs (AMD EPYC).", "phono3py and FourPhonon, phonon Boltzmann transport with three-phonon scattering and randomly sampled four-phonon processes, after a fit of force constants to given forces (32 atoms, 175 three-phonon q-points): 4.2 min on 16 vCPUs (AMD EPYC).", "Together these used 6.0 vCPU-hours."]}}